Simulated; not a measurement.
{"formula": "La2Ti2O7", "space_group": "Cmc2_1", "property": "effective masses", "method": {"name": "r²SCAN without spin–orbit coupling or phonons, as the bare bands' conductivity masses, averaged over each edge's carriers at 300 K", "program": "The DFT code and BoltzTraP2 26.3.1"}, "notes": ["A carrier's mass is the harmonic mean over directions.", "The distance to the next band is the least at one k-point, among the states within 0.1 eV of the edge.", "Values are capped at 50 mₑ. A heavier mass is only rough, and the interpolation's noise can make it far too light.", "Coordinates of k are in the reciprocal axes of the conventional cell.", "The remaining notes are on the crystal's structure and ground state.", "A real form can lie above another if it is made at high pressure or temperature. DFT can also misrank two forms, as r²SCAN puts rutile above anatase, and hcp Co above bcc.", "In a wide-gap oxide of Ti, V, Nb, Ta, Mo or W, the gap in r²SCAN is typically 0 to 15% below the measured edge of absorption, by our tests."], "caution": "Some of these results are doubtful; see the notes after them.", "values": {"electron_mass_mₑ": 2.0, "electron_masses_by_direction_mₑ": {"along a": 0.91, "along c": 3.3, "along b": 10}, "electron_density_of_states_mass_mₑ": 2.2, "effective_density_of_conduction_states_at_300_K_per_cm3": 8.2e+19, "conduction_bottom_at": "Γ", "distance_to_the_next_conduction_band_eV": 0.03, "hole_mass_mₑ": 4.6, "hole_masses_by_direction_mₑ": {"along a": 1.7, "along c": 15, "along b": "over 50"}, "hole_density_of_states_mass_mₑ": 8.9, "effective_density_of_valence_states_at_300_K_per_cm3": 6.7e+20, "valence_top_at": "near k = (0.5, 0, 0.33)", "distance_to_the_next_valence_band_eV": 0.0}, "structure": {"cell": {"a": 3.907, "b": 25.595, "c": 5.585}, "sites": [["La", "4a", 0, 0.0524, 0], ["La", "4a", 0, 0.2021, 0.4172], ["Ti", "4a", 0, 0.337, 0.4585], ["Ti", "4a", 0, 0.4391, 0.9979], ["O", "4a", 0, 0.0497, 0.5286], ["O", "4a", 0, 0.1535, 1.0008], ["O", "4a", 0, 0.2805, 0.6737], ["O", "4a", 0, 0.2977, 0.1939], ["O", "4a", 0, 0.3829, 0.8103], ["O", "4a", 0, 0.4078, 0.3178], ["O", "4a", 0, 0.4889, 0.7387]], "relaxed_in": "r²SCAN", "starting_structure": "a measured one from the Crystallography Open Database"}, "ground_state": {"method": "r²SCAN", "program": "dft", "energy_above_hull_meV_per_atom": 6, "magnetic_order": "none"}, "notes_on_the_results": {"notes": ["Holes, whose edge lies at a point near k = (0.5, 0, 0.33): 1.71 mₑ along a, 15.2 along c and 120 along b, with a harmonic mean of 4.55. Their density-of-states mass, with all bands and valleys, is 8.94 mₑ. At the edge's own wavevector, the next band lies 0.07 eV lower. Among the states within 0.1 eV of the edge, that vertical distance falls to zero.", "The remaining notes are on the crystal's structure and ground state.", "The crystal lies 6 meV per atom above another structure of this formula, a measured one (COD 1001022) in space group P2_1."], "on_the_method": {"known_error": "We have no test on bands as narrow as its holes', whose masses depend strongly on the functional, and whose real carriers often hop as small polarons, while in our tests the electrons' masses of 12 semiconductors were 8% off HSE06's."}}, "run_times": {"this_property": ["r²SCAN single point with band energies, 4 runs (22 atoms, 40 k-points): from 25 s (bands at 62 k-points) to 51 s (bands at 320 k-points) on 16 vCPUs, summing to 2.8 min.", "r²SCAN single point with band energies (22 atoms, 40 k-points, bands at 1 k-point): 47 s on 4 vCPUs (Intel Xeon).", "BoltzTraP2, band interpolation and Boltzmann transport (22 atoms, 8 bands, 171 irreducible k-points): 6 s on 4 vCPUs (Intel Xeon).", "Together these used 48 vCPU-minutes."]}}